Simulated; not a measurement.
{"material": "amorphous Hf₀.₆Zr₀.₄O₂ on 4H-SiC", "family": "amorphous insulators on GaN and silicon carbide", "design": {"channel": "4H-SiC", "host": "Hf", "guest": "Zr", "share": 0.4, "nitrogen": 0}, "what": "one cell of amorphous Hf₀.₆Zr₀.₄O₂", "formula": "Hf20Zr13O66", "method": "Quenched from the melt with the learned potential PET-MAD, which also gave the vibrations, and relaxed with its cell in r²SCAN (our DFT code). The gap with vibrations is from one snapshot, so its difference from the gap at rest is noisy. A gap is at Γ. It passes over one filled level for every 20 anions, and up to as many empty ones that are spread over fewer than ten atoms. The optical permittivity is from r²SCAN in VASP.", "check_against_measurements": {"summary": "Barriers for holes were compared with 18 photoemission values from three groups, mostly of simple oxides on GaN. A change of insulator within one group's values was 0.63 eV off, against 1.03 eV for predicting no change, but among the metal oxides alone it was hardly better than predicting no change. Barriers for electrons failed the same check (1.6 eV off, no better than no change), and oxynitrides, the interface's own dipole and the other properties are unchecked.", "properties": {"barrier for holes": {"bar": "missed, with an error in a change of 0.63 eV, where 0.5 was allowed and predicting no change gives 1.03", "least_change_taken_as_resolved": "0.65 eV"}}, "failed": {"barrier for electrons": "an error in a change of 1.63 eV, against a bar of 0.50 and 1.60 for predicting no change"}}, "known_limit": "Against 12 measured cases on GaN and SiC, ten of this method's conduction edges were within about 0.8 eV, as often high as low. MgO's was about 3 eV too low, and that of an oxide of Al and Ti 1.5 eV too high. So a change in the barrier for electrons between insulators was no better than predicting none.", "caveats": ["By our own rule, a cell is partly crystallised if its cations' strongest Bragg peak is over half a perfect crystal's. Glassy ones have 0.15 to 0.4 of it, and some lie between.", "The hybrid's gaps of these glasses can miss those of real films by about 2 eV either way. Silica's is 9.9 eV against a measured 8.9 (Afanas'ev and Stesmans, 2000), and MgO's barriers on GaN are 2.3 eV for holes and 0.1 for electrons, against a measured 1.2 and 2.8 (Supardan and colleagues, 2019)."], "quench_ps": 13.8, "partly_crystallised": false, "density_g_cm3": 7.631, "optical_permittivity_zz": 4.362, "gap_ev": {"r2scan": 4.346, "hse06": 5.437, "dielectric_dependent_pbe0": 6.003, "dielectric_dependent_pbe0_with_vibrations": 5.864}, "cations": {"Hf": {"anions_around": 6.4, "median_bond_angstrom": 2.107}, "Zr": {"anions_around": 6.615, "median_bond_angstrom": 2.118}}, "largest_force_left_ev_angstrom": 0.023, "structure_from_learned_potential": {"lattice_angstrom": [[10.864, 0.0, 0.0], [0.0, 10.864, 0.0], [0.0, 0.0, 10.864]], "sites_fractional": [["Hf", 0.1985, 0.0261, 0.4192], ["O", 0.9328, 0.1658, 0.1207], ["O", 0.6198, 0.9597, 0.5047], ["O", 0.6682, 0.9778, 0.7844], ["Hf", 0.4629, 0.5305, 0.9212], ["Zr", 0.9087, 0.4543, 0.2716], ["Zr", 0.4235, 0.9588, 0.1266], ["Hf", 0.4868, 0.6228, 0.2752], ["O", 0.255, 0.1953, 0.3662], ["O", 0.5875, 0.7726, 0.6838], ["O", 0.8408, 0.0472, 0.6245], ["Hf", 0.1236, 0.3249, 0.8468], ["O", 0.8035, 0.7964, 0.4648], ["O", 0.0646, 0.3673, 0.2354], ["O", 0.4917, 0.4688, 0.7439], ["Zr", 0.9631, 0.7124, 0.4168], ["Hf", 0.7039, 0.4367, 0.751], ["O", 0.8125, 0.0259, 0.3598], ["Hf", 0.7871, 0.1636, 0.7614], ["O", 0.7883, 0.7189, 0.0098], ["O", 0.5024, 0.2685, 0.3232], ["O", 0.8202, 0.0808, 0.9299], ["O", 0.0174, 0.2448, 0.5172], ["O", 0.071, 0.6088, 0.2213], ["O", 0.3613, 0.1425, 0.1269], ["Hf", 0.1963, 0.766, 0.6127], ["O", 0.8341, 0.3072, 0.6394], ["O", 0.0014, 0.6059, 0.9608], ["Zr", 0.7536, 0.8982, 0.9646], ["Hf", 0.6699, 0.8725, 0.33], ["Hf", 0.5122, 0.1044, 0.4452], ["O", 0.0503, 0.0927, 0.3241], ["O", 0.848, 0.5404, 0.7099], ["O", 0.2793, 0.5672, 0.9812], ["Hf", 0.4623, 0.2923, 0.1273], ["Hf", 0.9635, 0.7206, 0.0969], ["O", 0.4275, 0.3379, 0.9389], ["Hf", 0.4428, 0.2741, 0.7506], ["O", 0.0006, 0.1967, 0.8257], ["O", 0.3333, 0.6501, 0.5916], ["Hf", 0.9245, 0.0006, 0.2156], ["O", 0.1549, 0.7713, 0.4255], ["O", 0.136, 0.0602, 0.086], ["O", 0.6543, 0.5034, 0.2843], ["O", 0.3945, 0.779, 0.1762], ["Zr", 0.2614, 0.7587, 0.9199], ["Zr", 0.5103, 0.6309, 0.5783], ["O", 0.625, 0.7294, 0.2019], ["O", 0.0014, 0.8353, 0.2631], ["O", 0.6477, 0.4884, 0.5712], ["O", 0.1754, 0.4311, 0.5072], ["O", 0.1556, 0.3289, 0.0248], ["Zr", 0.0248, 0.0498, 0.9468], ["O", 0.5398, 0.7305, 0.4216], ["O", 0.8168, 0.4285, 0.1077], ["Zr", 0.1638, 0.2065, 0.1928], ["Hf", 0.7001, 0.582, 0.1047], ["O", 0.5329, 0.9966, 0.2872], ["O", 0.1372, 0.9725, 0.833], ["O", 0.1533, 0.7775, 0.0708], ["O", 0.2723, 0.9474, 0.2739], ["O", 0.4443, 0.7129, 0.8819], ["O", 0.143, 0.716, 0.7861], ["O", 0.436, 0.0791, 0.7715], ["O", 0.3482, 0.9221, 0.9585], ["O", 0.6538, 0.5279, 0.917], ["Zr", 0.8546, 0.1716, 0.4749], ["O", 0.3545, 0.042, 0.5273], ["Hf", 0.6274, 0.3803, 0.4192], ["Hf", 0.9593, 0.6594, 0.786], ["O", 0.8514, 0.636, 0.2287], ["Hf", 0.4935, 0.8999, 0.8203], ["O", 0.6603, 0.2042, 0.4956], ["Hf", 0.7393, 0.8805, 0.6341], ["O", 0.4583, 0.4958, 0.4231], ["O", 0.8492, 0.8119, 0.783], ["O", 0.6246, 0.2186, 0.0944], ["Zr", 0.258, 0.0387, 0.7116], ["O", 0.509, 0.5123, 0.1075], ["O", 0.1428, 0.9545, 0.5831], ["Zr", 0.1914, 0.4929, 0.134], ["O", 0.9425, 0.9024, 0.0301], ["O", 0.072, 0.4623, 0.7454], ["O", 0.9349, 0.5285, 0.444], ["O", 0.3033, 0.3657, 0.217], ["O", 0.6233, 0.2514, 0.7497], ["O", 0.7562, 0.9273, 0.163], ["O", 0.572, 0.9204, 0.9973], ["Hf", 0.0004, 0.4146, 0.58], ["O", 0.8, 0.323, 0.8759], ["O", 0.8086, 0.3231, 0.3591], ["Hf", 0.3182, 0.3641, 0.4272], ["O", 0.3281, 0.8623, 0.7252], ["O", 0.2977, 0.5942, 0.2612], ["Zr", 0.2164, 0.7658, 0.2468], ["O", 0.423, 0.2801, 0.5607], ["O", 0.2517, 0.2329, 0.7559], ["Zr", 0.7908, 0.2549, 0.0436], ["O", 0.0142, 0.7017, 0.5985]]}, "structure_after_r2scan": {"lattice_angstrom": [[11.173, 0.306, 0.365], [0.306, 10.454, -0.065], [0.365, -0.065, 10.848]], "sites_fractional": [["Hf", 0.1555, 0.0748, 0.4557], ["O", 0.8956, 0.1435, 0.1159], ["O", 0.6097, 0.9544, 0.5058], ["O", 0.6561, 0.9891, 0.7627], ["Hf", 0.4689, 0.5366, 0.9223], ["Zr", 0.9204, 0.4425, 0.2584], ["Zr", 0.4658, 0.9504, 0.1183], ["Hf", 0.4794, 0.6316, 0.2687], ["O", 0.2399, 0.2189, 0.3739], ["O", 0.5851, 0.7666, 0.679], ["O", 0.8355, 0.031, 0.6038], ["Hf", 0.1249, 0.3715, 0.8912], ["O", 0.8049, 0.7823, 0.4553], ["O", 0.0743, 0.3462, 0.2244], ["O", 0.4916, 0.4838, 0.7385], ["Zr", 0.9743, 0.6945, 0.4189], ["Hf", 0.6971, 0.4379, 0.7317], ["O", 0.7868, 0.0192, 0.3508], ["Hf", 0.7584, 0.1475, 0.7415], ["O", 0.844, 0.6846, 0.9743], ["O", 0.5032, 0.2664, 0.3207], ["O", 0.8342, 0.0665, 0.8975], ["O", 0.0362, 0.2202, 0.5409], ["O", 0.0621, 0.594, 0.2508], ["O", 0.3855, 0.1352, 0.1275], ["Hf", 0.1812, 0.7693, 0.6227], ["O", 0.8269, 0.2963, 0.619], ["O", 0.0535, 0.5329, 0.0122], ["Zr", 0.7789, 0.8857, 0.953], ["Hf", 0.6724, 0.8629, 0.3266], ["Hf", 0.5044, 0.1076, 0.4489], ["O", 0.002, 0.082, 0.3574], ["O", 0.844, 0.5366, 0.7004], ["O", 0.2878, 0.5686, 0.9707], ["Hf", 0.4728, 0.2997, 0.1224], ["Hf", 0.9809, 0.7026, 0.0998], ["O", 0.4472, 0.339, 0.9357], ["Hf", 0.4331, 0.2867, 0.7486], ["O", 0.0039, 0.2492, 0.9129], ["O", 0.326, 0.6541, 0.5933], ["Hf", 0.9176, 0.992, 0.2192], ["O", 0.1458, 0.7667, 0.4358], ["O", 0.1104, 0.0624, 0.1122], ["O", 0.65, 0.5029, 0.2656], ["O", 0.3905, 0.8047, 0.2006], ["Zr", 0.2617, 0.7754, 0.9152], ["Zr", 0.5017, 0.6328, 0.5733], ["O", 0.6148, 0.7356, 0.1768], ["O", 0.0034, 0.8231, 0.262], ["O", 0.6458, 0.4906, 0.5551], ["O", 0.164, 0.4426, 0.5108], ["O", 0.2171, 0.3212, 0.0373], ["Zr", 0.0243, 0.0619, 0.96], ["O", 0.5455, 0.7311, 0.4132], ["O", 0.8257, 0.4206, 0.0963], ["Zr", 0.2058, 0.1943, 0.189], ["Hf", 0.7078, 0.5787, 0.0946], ["O", 0.5362, 0.9944, 0.2891], ["O", 0.1569, 0.9845, 0.858], ["O", 0.1628, 0.7583, 0.0818], ["O", 0.2282, 0.9854, 0.2991], ["O", 0.4422, 0.7199, 0.8789], ["O", 0.1229, 0.7257, 0.8043], ["O", 0.4326, 0.0865, 0.7674], ["O", 0.3624, 0.9266, 0.9714], ["O", 0.6566, 0.535, 0.91], ["Zr", 0.852, 0.1643, 0.4629], ["O", 0.3351, 0.0608, 0.533], ["Hf", 0.6277, 0.3775, 0.4038], ["Hf", 0.9494, 0.6503, 0.7851], ["O", 0.8478, 0.6301, 0.2133], ["Hf", 0.4961, 0.9008, 0.8144], ["O", 0.6545, 0.2007, 0.4841], ["Hf", 0.7326, 0.8702, 0.6183], ["O", 0.4584, 0.505, 0.4182], ["O", 0.8329, 0.8096, 0.7729], ["O", 0.6327, 0.2184, 0.0825], ["Zr", 0.263, 0.0544, 0.718], ["O", 0.5073, 0.5112, 0.1059], ["O", 0.1392, 0.9621, 0.6088], ["Zr", 0.2015, 0.5023, 0.14], ["O", 0.9567, 0.8893, 0.0213], ["O", 0.0548, 0.4717, 0.7519], ["O", 0.9329, 0.509, 0.4427], ["O", 0.3185, 0.3759, 0.2273], ["O", 0.6091, 0.2569, 0.7261], ["O", 0.7693, 0.8987, 0.1542], ["O", 0.595, 0.907, 0.9771], ["Hf", 0.9991, 0.4063, 0.587], ["O", 0.7801, 0.3098, 0.8468], ["O", 0.8112, 0.3197, 0.3493], ["Hf", 0.3158, 0.3815, 0.4279], ["O", 0.3276, 0.8643, 0.7332], ["O", 0.2946, 0.6127, 0.2628], ["Zr", 0.2086, 0.8003, 0.2591], ["O", 0.4154, 0.2924, 0.5585], ["O", 0.2451, 0.258, 0.7746], ["Zr", 0.794, 0.2551, 0.0191], ["O", 0.0091, 0.6957, 0.6072]]}, "run_times": ["r²SCAN and HSE06 on the channel's crystal in our DFT code (8 atoms): 8 s on 16 vCPUs (Intel Xeon).", "melt, quench and vibrations of the glass with PET-MAD, 6 runs (99 atoms): 1,323 to 3,395 s each on 4 vCPUs (AMD EPYC, Intel Xeon).", "r²SCAN relaxation of the glass in our DFT code, 6 runs (99 atoms): 97 to 280 s each on 16 vCPUs (AMD EPYC, Intel Xeon).", "levels of the glass in our DFT code, once with HSE06 and twice with dielectric-dependent PBE0, 6 runs (99 atoms): 339 to 911 s each on 16 vCPUs (AMD EPYC, Intel Xeon).", "melt and quench of the insulator on the channel with PET-MAD, 10 runs (270 atoms): 706 to 2,338 s each on 16 vCPUs (AMD EPYC, Intel Xeon).", "r²SCAN relaxation of the stack in our DFT code, 10 runs (366 atoms): 215 to 580 s each on 16 vCPUs (AMD EPYC, Intel Xeon)."]}